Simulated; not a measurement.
{"material": "amorphous Si₅₄Al₂₄Y₂₂ oxynitride with 5% N", "nominal_atomic_percent": {"Al": 8.8, "N": 3.17, "O": 60.16, "Si": 19.8, "Y": 8.07}, "how_its_cells_were_made": "The learned potential PET-MAD-S 1.6 cooled 6 melts of about 101 atoms (starting temperature 3900 to 4300 K) at 87 to 94 K/ps, with its pressure corrected to DFT's, to 45% of their starting temperature, and then to 300 K in a few ps. VASP, in r²SCAN+rVV10 without spin, then relaxed each glass's atoms and volume at 0 K. Springs kept the hot anions from pairing. So fast a quench leaves more disorder than a real glass has, and the composition may really crystallise or unmix.", "cell": "Number 4 of 6. One cell's values scatter about the glass's.", "atoms_in_the_cell": {"Al": 9, "N": 4, "O": 61, "Si": 20, "Y": 9}, "structure": {"method": "A learned potential's quench, last relaxed in r²SCAN+rVV10 by our DFT code.", "cubic_cell_side_angstrom": 11.036, "positions_angstrom": {"Al": [[4.52, 3.63, 0.59], [9.95, 8.28, 0.43], [9.2, 3.96, 8.21], [7.69, 8.0, 4.38], [9.68, 1.01, 9.12], [9.69, 0.6, 6.13], [4.29, 4.18, 8.97], [0.36, 5.55, 7.21], [2.9, 6.87, 8.46]], "N": [[11.01, 3.88, 7.79], [7.77, 0.47, 6.43], [2.23, 8.48, 1.42], [8.24, 4.89, 6.94]], "O": [[0.23, 8.89, 10.51], [4.02, 10.79, 1.69], [3.66, 0.02, 8.27], [10.88, 5.49, 2.8], [7.94, 1.25, 3.85], [3.46, 8.5, 7.88], [5.85, 2.69, 1.43], [8.73, 4.52, 1.3], [4.17, 8.58, 3.18], [5.61, 3.88, 10.11], [8.81, 10.56, 9.14], [7.29, 6.3, 10.96], [5.65, 9.5, 6.65], [1.82, 1.98, 8.71], [10.68, 1.17, 7.68], [1.51, 1.6, 0.15], [4.77, 8.68, 0.48], [2.96, 3.84, 10.19], [10.86, 0.86, 2.01], [4.18, 7.56, 5.57], [3.75, 2.63, 4.84], [9.93, 1.7, 10.71], [3.09, 10.03, 5.82], [4.34, 5.94, 8.72], [5.55, 0.67, 4.72], [6.28, 7.22, 3.83], [1.57, 2.16, 6.17], [9.44, 2.35, 5.72], [8.76, 4.4, 9.86], [1.76, 1.64, 3.57], [2.65, 9.73, 10.08], [5.72, 5.22, 5.84], [8.11, 7.52, 6.11], [1.82, 4.26, 4.45], [10.58, 8.64, 2.01], [0.81, 7.66, 3.95], [3.91, 3.45, 7.45], [9.09, 7.25, 3.66], [9.82, 9.85, 6.44], [10.42, 6.03, 5.49], [7.03, 0.4, 10.93], [8.49, 9.18, 0.35], [1.99, 6.13, 7.15], [3.85, 5.96, 3.72], [3.34, 3.18, 1.91], [7.5, 9.72, 4.48], [10.09, 6.59, 7.81], [2.25, 7.18, 10.02], [4.0, 1.66, 10.52], [1.16, 9.78, 7.83], [10.84, 0.35, 4.75], [6.63, 9.31, 9.44], [0.15, 3.47, 1.24], [9.71, 3.13, 3.26], [8.41, 2.24, 8.51], [9.92, 6.56, 0.13], [5.99, 1.09, 8.4], [7.54, 3.83, 4.51], [6.51, 2.86, 6.7], [1.34, 10.1, 3.36], [4.26, 5.41, 0.94]], "Si": [[8.64, 2.64, 4.37], [2.13, 2.72, 4.73], [7.1, 0.2, 4.83], [6.97, 4.28, 5.98], [8.69, 5.57, 11.0], [1.0, 8.7, 2.58], [4.71, 7.29, 4.01], [0.08, 1.89, 0.77], [2.56, 2.25, 10.13], [0.6, 0.53, 3.38], [7.75, 10.09, 10.34], [1.75, 8.52, 10.77], [2.59, 9.89, 8.44], [4.19, 8.99, 6.37], [9.05, 6.31, 6.6], [7.19, 1.63, 7.52], [10.5, 6.63, 3.93], [10.06, 4.21, 2.16], [0.76, 2.42, 7.57], [3.85, 9.18, 1.72]], "Y": [[3.66, 5.02, 5.84], [5.3, 6.73, 10.69], [2.54, 5.06, 2.26], [7.74, 9.41, 7.35], [4.91, 10.77, 10.21], [4.55, 1.57, 2.83], [4.36, 1.37, 6.68], [0.77, 9.5, 5.77], [7.29, 2.66, 10.92]]}}, "density": {"method": "The volume that VASP's r²SCAN+rVV10 gave after the learned potential's quench.", "known_error": "It was 4% from the measured density (root mean square) in 45 oxide glasses and dense films.", "g_per_cm3": 3.26}, "thermal_conductivity": {"method": "Calculated by the harmonic theory of Allen and Feldman, in r²SCAN+rVV10 without spin, by our plane-wave PAW DFT code. That relaxed the cell's atoms again at its volume, to 0.003 eV/Å, and found its force constants by perturbation theory, at 500 eV and Γ. They were interpolated to 4×4×4 wavevectors, with the long-ranged forces of the Born charges. A mode's diffusivity sums its couplings to the others by the heat flux, and we gave that sum's delta function a Gaussian's standard deviation of 1.3 meV, which is four spacings of the lower half of the modes. The modes have Bose–Einstein statistics, and the structure is frozen at every temperature. Anharmonicity, the long free paths of sound waves, any electrons' heat and a film's interfaces are left out.", "known_error": "It usually reads low, and it failed its check on films. For about 55 bulk oxide glasses at room temperature, it gave a median 0.8 of the measured value, and 0.65 to 1.1 for eight in ten. About a quarter of those were measured as diffusivities, which we multiplied by our own heat capacities. For 19 oxide and nitride films the median was 0.8 too, but that range was 0.5 to 1.6, and it predicted the changes between one laboratory's films no better than assuming none. In–Zn and In–Ga–Zn oxides read 0.45 to 0.75, and no oxide of Hf or Zr could be checked. Other temperatures are nearly unchecked, and the cold values can be much lower still, as Si₃N₄'s was at 100 K.", "at_300_k_w_per_m_k": 0.808, "along_x_y_and_z_at_300_k_w_per_m_k": [0.736, 0.831, 0.858], "by_temperature_w_per_m_k": {"100 K": 0.386, "150 K": 0.548, "200 K": 0.664, "250 K": 0.747, "300 K": 0.808, "400 K": 0.891, "500 K": 0.942, "600 K": 0.975}}, "dielectric_response": {"method": "Perturbation theory in r²SCAN+rVV10 by our DFT code, on a shifted 2×2×2 mesh, with the ions' part from the harmonic modes at Γ. One soft mode can dominate that part in a cell.", "known_error": "These weren't themselves checked against measurements. In 356 oxide cells both constants were a median 2% above those of a method in VASP, whose static constant erred by about 25% against measured oxides. That one was 1.6 to 1.8 times too high for five of nine films with much La or Zr, and only 0.4 to 0.6 of the four highest measured constants, those of Nb₂O₅, SrTa₂O₆, LaLuO₃ and a bismuth borate.", "electronic_dielectric_constant": 2.82, "static_dielectric_constant": 8.37, "mean_born_charges_e": {"Al": 2.69, "N": -2.12, "O": -1.84, "Si": 3.18, "Y": 3.63}}, "run_times": ["r²SCAN+rVV10 relaxation, perturbation theory with a field and Allen–Feldman sums in our DFT code (103 atoms): 457 s on 16 vCPUs (AMD EPYC)."]}